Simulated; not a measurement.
{"formula": "CaNi3PdB", "space_group": "P6/mmm", "property": "optical response and colour of a metal", "method": {"name": "r²SCAN", "program": "dft", "known_error": "In our tests on 21 metals, its reflectance near 633 nm missed the measured one by 4 percentage points in the median, but by 19 to 28 in copper, TiN and AuAl₂, and in an earlier test by 38 in VN."}, "notes": ["The spectrum is that of independent particles, without local fields or spin–orbit coupling. The free electrons' damping isn't calculated, but taken as 0.1 eV. The transitions between bands are smeared by 0.1 eV, and their lifetimes, which would smooth peaks and dips, are left out.", "A reflectance is a flat surface's at normal incidence, and the colour is that of its mirror reflection in daylight. They and ε are means over polarisations. The film is free-standing and has that mean ε, and the sunlight is AM1.5G. The sphere is far smaller than the wavelength, and a value for a range is a mean over photon energy. The dip is the lowest clear local minimum from 390 to 750 nm, and its place is only rough.", "The lowest plasmon is taken as the first energy at which ε₁ rises through zero with an ε₂ under 2, or under 5 if that zero is sharp. The strongest peak of energy loss can lie far higher. Over 8 eV ε₁ often grazes zero, so the plasmon can be many eV wide, and another zero could have counted. Its energy hasn't been tested against measurement."], "structure": {"cell": {"a": 5.07, "c": 7.04}, "sites": [["Ca", "1a", 0, 0, 0], ["Ca", "1b", 0, 0, 0.5], ["Ni", "6i", 0.5, 0, 0.3076], ["Pd", "2c", "1/3", "2/3", 0], ["B", "2d", "1/3", "2/3", 0.5]], "relaxed_in": "r²SCAN", "starting_structure": "a calculated one from the Open Quantum Materials Database"}, "values": {"unscreened_plasma_energy_of_free_electrons_eV": 3.6, "least_unscreened_plasma_energy_over_polarisations_eV": 3.41, "polarisation_of_plasmon_and_onset": "along c", "lowest_plasmon_eV": 8.61, "interband_onset_eV": null, "reflectance_percent": {"450 nm": 51, "550 nm": 56, "633 nm": 57, "650 nm": 56}, "permittivity_at_633_nm": {"ε1": -3.6, "ε2": 21}, "dip_in_reflectance": {"wavelength_nm": 720, "reflectance_percent": 52}, "interband_ε2": {"0.5 eV": 61, "0.75 eV": 51, "1 eV": 36, "1.25 eV": 31, "1.5 eV": 19, "2 eV": 20, "3 eV": 11, "5 eV": 5.8}, "plasmonic_quality_−ε1/ε2_at_633_nm": 0.17, "colour_CIELAB": {"L*": 79, "a*": 0, "b*": 4, "C*": 4}, "sunlight_absorbed_by_an_opaque_piece_percent": 41, "daylight_through_a_10_nm_film_percent": 27, "width_of_hyperbolic_range_eV": 0.0, "absorption_of_a_small_sphere_in_water_um2_per_um3": {"400 to 700 nm": 19, "700 to 1350 nm": 6.0}, "mean_interband_ε2_from_800_to_2500_nm": 38}, "ground_state": {"method": "r²SCAN", "program": "dft", "energy_above_hull_meV_per_atom": 9, "magnetic_order": "none"}, "notes_on_the_results": {"notes": ["The free electrons' plasma energy is 3.60 eV (3.4 across c and 4.0 along c). The plasmon is given for light polarised along c, where the crystal conducts best. That polarisation's ε₁ first rises through zero at 1.74 eV, but with an ε₂ of 20 that is too damped to count as a plasmon. The lowest zero that is sharp, or has little loss, is the plasmon at 8.61 eV.", "For light polarised along c, the ε₂ of the transitions between bands is already over 1 at 0.3 eV, the lowest energy that is looked at, so no onset is given. A clear window, in which it stays under 1 just above the plasmon, is looked for only where the plasmon lies under 5 eV.", "At 633 nm, by axis, ε is −2.1 + 17i across c and −6.5 + 28i along c. Depending on the polarisation, it reflects 53% across c and 64% along c, a contrast of 10 points by the unrounded values.", "The absorption of a small sphere of it in water has no strong, clear peak between 0.5 and 5 eV, but rises to 76 μm² per μm³ by 5 eV. The sphere's plasmon needs ε₁ near −3.5 and a small ε₂.", "From 7.70 eV to 8 eV, the highest that is looked at, ε₁ is negative for one polarisation and positive for another, and that is the widest of several such stretches. But to count as hyperbolic it has to be larger in size than ε₂ in both, and no such range is 0.05 eV wide. Within that stretch it comes nearest at 7.99 eV, where ε is 0.75 + 2.6i across c and −0.61 + 2.1i along c."]}, "run_times": {"this_property": ["r²SCAN single point with independent-particle optics (12 atoms, 486 k-points, 187 bands, k·p interpolation between the k-points): 1.9 min on 4 vCPUs (AMD EPYC)."]}}